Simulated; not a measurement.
{"formula": "MgZnS2", "space_group": "Pna2_1", "property": "large polarons", "method": {"name": "r²SCAN, by Fröhlich's model and Feynman's solution of it, from the band masses, the Born charges and the vibrations at Γ", "program": "dft", "known_error": "In our tests on six simple semiconductors and halides, the electrons' coupling lay within 20% of the value that follows from measurements in five (listed by Devreese, arXiv:cond-mat/0004497) and was half of it in CuCl (whose measured phonon we took from memory), and holes, edges of d or f bands and compounds of Pb, Bi or Po weren't tested."}, "notes": ["Masses are in electron masses, at the polar phonons' energy from each band edge, and α is the Fröhlich coupling. The model leaves out short-range forces, which can trap a carrier whatever its α.", "The remaining notes are on the crystal's structure and ground state.", "The gap in r²SCAN is typically 20 to 30% too narrow, by our tests."], "structure": {"cell": {"a": 6.774, "b": 7.842, "c": 6.363}, "sites": [["Mg", "4a", 0.0871, 0.1236, 0], ["Zn", "4a", 0.0802, 0.6258, 0.0021], ["S", "4a", 0.0743, 0.6183, 0.3703], ["S", "4a", 0.091, 0.1321, 0.3857]], "relaxed_in": "r²SCAN", "starting_structure": "a calculated one from the Alexandria database"}, "values": {"electron_frohlich_coupling": 0.741, "electron_polaron_binding_meV": 35, "electron_polaron_mass_m_e": 0.28, "hole_frohlich_coupling": 1.66, "hole_polaron_binding_meV": 80, "hole_polaron_mass_m_e": 2.2, "mean_longitudinal_polar_phonon_meV": 47}, "ground_state": {"method": "r²SCAN", "program": "dft", "energy_above_hull_meV_per_atom": 23, "magnetic_order": "none"}, "notes_on_the_results": {"notes": ["ε∞ is 4.49 and ε₀ is 7.36, and 1/ε∞ − 1/ε₀, as a mean over directions, is 0.0871. The longitudinal polar modes that screen most lie between 39 and 50 meV.", "Electrons, at Γ: the conductivity mass is 0.25, and α uses ⟨√m⟩² = 0.25. Summed over the polar modes, α is 0.74, and with a mean phonon of 47 meV the length √(ħ/2mω) is 18.1 Å. The polaron is bound by 35.1 meV, and its mass is 0.28.", "Holes, at Γ: the conductivity mass is 1.6, and α uses ⟨√m⟩² = 1.2, over 3 bands. Summed over the polar modes, α is 1.66, and with a mean phonon of 47 meV the length √(ħ/2mω) is 8.1 Å. The polaron is bound by 79.9 meV, and its mass is 2.2. The bands' mixing, which is left out, would make the polaron heavier. By direction and band, the masses run from about 0.25 to 2.3 or more, so one mass stands for them only roughly."]}, "run_times": {"this_property": ["r²SCAN DFPT Γ-point phonons, permittivity and Born charges with their ground state (16 atoms, 36 k-points, further k-points of its own for the field's response): 67 s on 16 vCPUs (AMD EPYC).", "r²SCAN single point with band energies (16 atoms, 36 k-points, bands at 56 k-points): 13 s on 16 vCPUs (AMD EPYC).", "Together these used 21 vCPU-minutes."]}}